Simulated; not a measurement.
{"molecule": "Si(OH)2(OEt)2", "what": "How diethoxydihydroxysilane ionises, takes up an electron and breaks into ions, in the gas", "formula": "C4H12O4Si", "ligands": {"OH": "hydroxo", "OEt": "ethoxo"}, "about": "Each species is calculated as one molecule in vacuum, in its lowest form found. Molecules are chosen to fill series, and some have never been made.", "series": ["The ions of Si(OEt)2X2, in the gas", "The ions of Si(OH)2X2, in the gas", "The ions of Si(OH)ₙ(OEt)2, in the gas", "The ions of Si(OH)₄₋ₙ(OEt)ₙ, in the gas", "The ions of Si(OH)2(OEt)ₙ, in the gas", "Ions by the loss of X from Si(OEt)2X2, in the gas", "Ions by the loss of OH from Si(OH)2X2, in the gas", "Ions by the loss of OH from Si(OH)₄₋ₙ(OEt)ₙ, in the gas", "Ions by the loss of OH from Si(OH)2(OEt)ₙ, in the gas", "Ions by the loss of OEt from Si(OEt)2X2, in the gas", "Ions by the loss of X from Si(OH)2X2, in the gas", "Ions by the loss of OEt from Si(OH)ₙ(OEt)2, in the gas", "Ions by the loss of OEt from Si(OH)₄₋ₙ(OEt)ₙ, in the gas"], "method": {"program": "PySCF 2.15.1, with density fitting. Our own code converges most of its orbitals, by direct minimisation, moves the atoms, and does some of its sums in a faster order.", "structures": "Relaxed in ωB97X-D3(BJ) and def2-TZVP (def2-SVP on C and H past 12 atoms), with core potentials beyond Kr, and with diffuse s and p functions for an anion. Differences of its forces gave the harmonic vibrations. Hirshfeld's charges and spins rest on spherical, spin-restricted Hartree–Fock atoms in their ground configurations, with fractional fillings.", "search": "A neutral's shapes, conformers and spins were searched with the learned potential OrbMol-v2, and then with DFT. Each ion was relaxed in its likely spins, first in def2-SVP, from the neutral's structure, from forms that the potential proposed and, with up to 8 atoms, from stretched and bent ones. It's the lowest form that any start reached, even if its bonds changed. Other isomers weren't searched for, and may lie lower.", "energies": "Differences of single points on those structures, with all electrons and scalar relativity (X2C), in x2c-TZVPPall with diffuse s, p and d functions (on H, x2c-TZVPall with a diffuse s). Each electronic state is the lowest found in ωB97X-D3(BJ), and the other methods start from it. Open shells are unrestricted, and so is a singlet where that was found to lower it. The main method is ωB97M-V, whose VV10 term is added after convergence, and B2GP-PLYP is a double hybrid. Each species has the spin that is lowest in ωB97M-V, unless all three other functionals put another lower. PBE0, and r²SCAN more so, tend to spread a hole or an extra electron too widely, which makes such ions too stable. An anion counts only if it holds its electron, in ωB97M-V and at its own structure, since the energy of one that doesn't depends on the basis.", "CCSD(T)": "On BHandHLYP's determinant of the same state, in x2c-QZVPPall with diffuse s to f functions (on H, x2c-TZVPPall with diffuse s and p). The empty orbitals are cut to the natural ones with fillings over about 10⁻⁴, and MP2 adds the rest. The valence is correlated, with the outer core of groups 1 to 12 and the filled d shell of groups 13 and 14. It isn't extrapolated to a complete basis.", "shared_terms": "Every method's value includes the same spin–orbit shift, from two-component X2C with Boettger's screening, in a split-valence basis, with 30% exact and 70% non-collinear Slater exchange, whose spin part is scaled where a transition metal's spin would otherwise change. In tests that scaling itself lowered a state by up to 0.14 eV (2% of an ionisation energy), and which states had it isn't recorded. The shift can also miss much of a degenerate level's lowering, which matters most in small radicals of heavy metals. Adiabatic values and thresholds are for 0 K, with the same unscaled zero-point energies. Vertical ones have none. An affinity is positive where the anion lies below the neutral.", "neutrals_whose_search_was_refined_in_PBE0-D3(BJ)_in_dft": ["OH", "OEt"]}, "checks_against_measurements": ["On 58 measured vertical ionisation energies of main-group molecules (all closed-shell, and mostly halides, hydrides and organics), ωB97M-V is off by a mean of 0.14 eV (1.3%), which passes the limit of 3% that was set beforehand, as do its trends. It had no case like this one, so this counts as unchecked.", "On 34 measured adiabatic ionisation energies of main-group molecules (mostly small hydrides, halides and alkyls, and none of Ga, In, Sn or Zn), ωB97M-V is off by a mean of 0.16 eV (1.6%), which passes the limit of 3% that was set beforehand, as do its trends. It had no case like this one, so this counts as unchecked.", "On 16 measured thresholds of dissociative ionisation (of halomethanes, three hydrides and three carbonyls), ωB97M-V is off by a mean of 0.25 eV (2.1%), which passes the limit of 3% that was set beforehand, as do its trends. It had no case like this one, so this counts as unchecked.", "Vertical affinities and the other thresholds have no check of their own."], "check_of_the_search": "120 of these molecules, of up to 25 atoms, were drawn at random and calculated again from other starts, with twice the search. Of 63 main-group ones, 59 kept their ionisation energies and adiabatic affinity within 0.05 eV (about 0.5% of an ionisation energy), and in 1 a value changed by over 0.2 eV or only one search found the ion. Of 57 with a transition metal, 54 kept their ionisation energies and adiabatic affinity within 0.05 eV (about 0.5% of an ionisation energy), and in none a value changed by over 0.2 eV or only one search found the ion.", "check_in_a_second_code": "Psi4 1.11 repeated ωB97M-V's single points for 56 small molecules drawn at random, from its own first guess and with no search for the electronic state. Of 99 adiabatic ionisation energies and affinities, 88 agree within 0.02 eV (about 0.2% of an ionisation energy, or 1% of an affinity), and 9 differ by over 0.1 eV. In 8 of those Psi4's total energies are the higher, as they would be if it stopped in a higher state. The median difference is 0.3 meV. ", "doubts": ["Some of these results are doubtful; see the notes after them."], "ionisation": {"vertical_ionisation_energy": {"eV": {"ωB97M-V": 10.41, "PBE0-D3(BJ)": 9.93, "r²SCAN-D4": 9.51, "B2GP-PLYP-D3(BJ)": 10.31, "CCSD(T)": 10.61}, "agreement": "They agree on its sign, and span 1.10 eV (11% of ωB97M-V's).", "of_which_eV": {"spin–orbit": 0.0}}, "adiabatic_ionisation_energy": {"eV": {"ωB97M-V": 9.51, "PBE0-D3(BJ)": 9.27, "r²SCAN-D4": 9.04, "B2GP-PLYP-D3(BJ)": 9.62, "CCSD(T)": 9.72}, "agreement": "They agree on its sign, and span 0.68 eV (7% of ωB97M-V's).", "of_which_eV": {"zero-point": -0.14, "spin–orbit": 0.0}}, "the_ion's_relaxation_from_the_neutral's_structure_in_ωB97M-V_eV": -0.77, "the_orbital_that_is_emptied_in_ωB97M-V": {"percent_on": {"O 2p": 73, "C 2p": 18, "H 1s": 6}, "rms_radius_Å": 2.1, "without_that_electron_it_is_a": "doublet"}}, "attachment": {"notes": ["At the neutral's structure, Si(OH)2(OEt)2⁻ isn't bound in these calculations, so no vertical affinity is given.", "No form of Si(OH)2(OEt)2⁻ was found that holds its electron and lies less than 1 eV above Si(OH)2(OEt)2, in ωB97X-D3(BJ) and without zero-point energy."]}, "breaking": {"a_threshold_is": "The least energy that an electron has to bring, for two parts at rest in their lowest forms. An ion can appear later than that, since no barrier or rate of breaking is calculated, and attachment happens only at the molecule's resonances, which aren't calculated either. A negative threshold means that the step gives out energy. To break a bond into neutrals or an ion pair, an electron usually has to excite the molecule first, which can take several eV more than the energy given. Only the breaks that are listed were calculated, and another, such as one within a ligand or the loss of H2 or HX, may need less.", "breaks": [{"parts": [{"species": "Si(OH)(OEt)2", "name": "diethoxo(hydroxo)silicon", "spins": {"Si(OH)(OEt)2": "doublet", "Si(OH)(OEt)2⁺": "singlet", "Si(OH)(OEt)2⁻": "singlet"}, "in_ωB97M-V_eV": {"adiabatic ionisation energy": 5.93, "adiabatic electron affinity": 1.56}}, {"species": "OH", "name": "hydroxyl radical", "spins": {"OH": "doublet", "OH⁺": "triplet", "OH⁻": "singlet"}, "in_ωB97M-V_eV": {"adiabatic ionisation energy": 12.98, "adiabatic electron affinity": 1.7}}], "thresholds": [{"bond dissociation energy at 0 K": "Si(OH)2(OEt)2 → Si(OH)(OEt)2 + OH", "eV": {"ωB97M-V": 5.94, "PBE0-D3(BJ)": 5.64, "r²SCAN-D4": 5.62, "B2GP-PLYP-D3(BJ)": 5.83, "CCSD(T)": 5.94}, "agreement": "They agree on its sign, and span 0.32 eV (5% of ωB97M-V's).", "of_which_eV": {"zero-point": -0.21, "spin–orbit": 0.0}}, {"dissociative ionisation": "e⁻ + Si(OH)2(OEt)2 → Si(OH)(OEt)2⁺ + OH + 2 e⁻", "eV": {"ωB97M-V": 11.87, "PBE0-D3(BJ)": 11.77, "r²SCAN-D4": 11.79, "B2GP-PLYP-D3(BJ)": 11.81, "CCSD(T)": 11.98}, "agreement": "They agree on its sign, and span 0.21 eV (2% of ωB97M-V's).", "of_which_eV": {"zero-point": -0.16, "spin–orbit": 0.0}, "dissociation_energy_of_Si(OH)2(OEt)2⁺_into_these_in_ωB97M-V_eV": 2.37}, {"dissociative ionisation": "e⁻ + Si(OH)2(OEt)2 → Si(OH)(OEt)2 + OH⁺ + 2 e⁻", "eV": {"ωB97M-V": 18.92, "PBE0-D3(BJ)": 18.59, "r²SCAN-D4": 18.62, "B2GP-PLYP-D3(BJ)": 18.76, "CCSD(T)": 18.87}, "agreement": "They agree on its sign, and span 0.33 eV (2% of ωB97M-V's).", "of_which_eV": {"zero-point": -0.25, "spin–orbit": 0.0}, "dissociation_energy_of_Si(OH)2(OEt)2⁺_into_these_in_ωB97M-V_eV": 9.41}, {"dissociative attachment": "e⁻ + Si(OH)2(OEt)2 → Si(OH)(OEt)2⁻ + OH", "eV": {"ωB97M-V": 4.38, "PBE0-D3(BJ)": 4.33, "r²SCAN-D4": 4.4, "B2GP-PLYP-D3(BJ)": 4.5, "CCSD(T)": 4.47}, "agreement": "They agree on its sign, and span 0.17 eV (4% of ωB97M-V's).", "of_which_eV": {"zero-point": -0.26, "spin–orbit": 0.0}}, {"dissociative attachment": "e⁻ + Si(OH)2(OEt)2 → Si(OH)(OEt)2 + OH⁻", "eV": {"ωB97M-V": 4.24, "PBE0-D3(BJ)": 4.06, "r²SCAN-D4": 4.01, "B2GP-PLYP-D3(BJ)": 4.1, "CCSD(T)": 4.16}, "agreement": "They agree on its sign, and span 0.23 eV (5% of ωB97M-V's).", "of_which_eV": {"zero-point": -0.2, "spin–orbit": 0.0}}, {"ion pair": "e⁻ + Si(OH)2(OEt)2 → Si(OH)(OEt)2⁺ + OH⁻ + e⁻", "eV": {"ωB97M-V": 10.17, "PBE0-D3(BJ)": 10.19, "r²SCAN-D4": 10.18, "B2GP-PLYP-D3(BJ)": 10.07, "CCSD(T)": 10.2}, "agreement": "They agree on its sign, and span 0.13 eV (1% of ωB97M-V's).", "of_which_eV": {"zero-point": -0.16, "spin–orbit": 0.0}}]}, {"parts": [{"species": "Si(OH)2(OEt)", "name": "ethoxodihydroxosilicon", "spins": {"Si(OH)2(OEt)": "doublet", "Si(OH)2(OEt)⁺": "singlet", "Si(OH)2(OEt)⁻": "singlet"}, "in_ωB97M-V_eV": {"adiabatic ionisation energy": 6.24, "adiabatic electron affinity": 1.5}}, {"species": "OEt", "name": "ethoxyl radical", "spins": {"OEt": "doublet", "OEt⁺": "singlet", "OEt⁻": "singlet"}, "in_ωB97M-V_eV": {"adiabatic ionisation energy, to OEt⁺ (rearranged)": 6.28, "adiabatic electron affinity": 1.55}, "notes": ["OEt⁺ has 1 stretched or broken C–H bond (1.89 Å) and 1 new O–H contact at a bonding distance (0.98 Å).", "In the search's def2-SVP, the lowest form with the neutral's bonds is a triplet 3.9 eV higher, which may not be a minimum."]}], "thresholds": [{"bond dissociation energy at 0 K": "Si(OH)2(OEt)2 → Si(OH)2(OEt) + OEt", "eV": {"ωB97M-V": 5.32, "PBE0-D3(BJ)": 4.98, "r²SCAN-D4": 4.92, "B2GP-PLYP-D3(BJ)": 5.28, "CCSD(T)": 5.4}, "agreement": "They agree on its sign, and span 0.48 eV (9% of ωB97M-V's).", "of_which_eV": {"zero-point": -0.24, "spin–orbit": 0.0}}, {"dissociative ionisation": "e⁻ + Si(OH)2(OEt)2 → Si(OH)2(OEt)⁺ + OEt + 2 e⁻", "eV": {"ωB97M-V": 11.56, "PBE0-D3(BJ)": 11.43, "r²SCAN-D4": 11.42, "B2GP-PLYP-D3(BJ)": 11.59, "CCSD(T)": 11.75}, "agreement": "They agree on its sign, and span 0.33 eV (3% of ωB97M-V's).", "of_which_eV": {"zero-point": -0.2, "spin–orbit": 0.0}, "dissociation_energy_of_Si(OH)2(OEt)2⁺_into_these_in_ωB97M-V_eV": 2.05}, {"dissociative ionisation": "e⁻ + Si(OH)2(OEt)2 → Si(OH)2(OEt) + OEt⁺ (rearranged) + 2 e⁻", "eV": {"ωB97M-V": 11.59, "PBE0-D3(BJ)": 11.38, "r²SCAN-D4": 11.37, "B2GP-PLYP-D3(BJ)": 11.57, "CCSD(T)": 11.72}, "agreement": "They agree on its sign, and span 0.35 eV (3% of ωB97M-V's).", "of_which_eV": {"zero-point": -0.13, "spin–orbit": 0.0}, "dissociation_energy_of_Si(OH)2(OEt)2⁺_into_these_in_ωB97M-V_eV": 2.09}, {"dissociative attachment": "e⁻ + Si(OH)2(OEt)2 → Si(OH)2(OEt)⁻ + OEt", "eV": {"ωB97M-V": 3.82, "PBE0-D3(BJ)": 3.72, "r²SCAN-D4": 3.77, "B2GP-PLYP-D3(BJ)": 4.0, "CCSD(T)": 4.0}, "agreement": "They agree on its sign, and span 0.28 eV (7% of ωB97M-V's).", "of_which_eV": {"zero-point": -0.29, "spin–orbit": 0.0}}, {"dissociative attachment": "e⁻ + Si(OH)2(OEt)2 → Si(OH)2(OEt) + OEt⁻", "eV": {"ωB97M-V": 3.77, "PBE0-D3(BJ)": 3.52, "r²SCAN-D4": 3.43, "B2GP-PLYP-D3(BJ)": 3.68, "CCSD(T)": 3.75}, "agreement": "They agree on its sign, and span 0.34 eV (9% of ωB97M-V's).", "of_which_eV": {"zero-point": -0.24, "spin–orbit": 0.0}}, {"ion pair": "e⁻ + Si(OH)2(OEt)2 → Si(OH)2(OEt)⁺ + OEt⁻ + e⁻", "eV": {"ωB97M-V": 10.01, "PBE0-D3(BJ)": 9.97, "r²SCAN-D4": 9.92, "B2GP-PLYP-D3(BJ)": 9.99, "CCSD(T)": 10.1}, "agreement": "They agree on its sign, and span 0.18 eV (2% of ωB97M-V's).", "of_which_eV": {"zero-point": -0.19, "spin–orbit": 0.0}}]}], "notes": ["In ωB97M-V the lowest dissociative ionisation here is e⁻ + Si(OH)2(OEt)2 → Si(OH)2(OEt)⁺ + OEt + 2 e⁻, at 11.56 eV. Another is lower in PBE0-D3(BJ), r²SCAN-D4, B2GP-PLYP-D3(BJ) and CCSD(T).", "In ωB97M-V the lowest dissociative attachment here is e⁻ + Si(OH)2(OEt)2 → Si(OH)2(OEt) + OEt⁻, at 3.77 eV. It's the lowest in the other methods too."]}, "structures": [{"species": "Si(OH)2(OEt)2", "spin": "singlet", "starts_relaxed": {"by the learned potential": 48, "by DFT": 3}, "in_ωB97X-D3(BJ)": {"parts": [{"part": "Si", "count": 1, "Hirshfeld_charge_e": 0.55}, {"part": "OH", "count": 2, "distances_Å": {"Si–O": 1.639}, "Hirshfeld_charge_e": -0.14}, {"part": "OEt", "count": 2, "distances_Å": {"Si–O": 1.627}, "Hirshfeld_charge_e": -0.13}], "angles_degrees": {"O–Si–O": [106, 107, 115, 116]}, "zero_point_energy_eV": 4.711, "atoms_Å": "Si 0.000 0.000 0.000; O -0.711 -0.408 1.420; H -0.180 -0.278 2.211; O 0.939 1.300 0.337; H 1.635 1.494 -0.298; C -3.520 -0.044 -0.444; C -2.409 0.947 -0.747; O -1.197 0.266 -1.069; H -3.264 -0.645 0.442; H -4.466 0.486 -0.245; H -3.674 -0.722 -1.298; H -2.670 1.571 -1.618; H -2.253 1.625 0.110; C -0.392 -3.172 -0.659; C 0.495 -2.222 -1.448; O 0.966 -1.133 -0.656; H -1.310 -2.666 -0.320; H 0.137 -3.554 0.227; H -0.686 -4.028 -1.288; H 1.390 -2.748 -1.817; H -0.049 -1.827 -2.323"}}, {"species": "Si(OH)2(OEt)2⁺", "spin": "doublet", "⟨S²⟩_in_ωB97M-V": 0.75, "starts_relaxed": {"by the learned potential": 40, "by DFT": 3}, "in_ωB97X-D3(BJ)": {"parts": [{"part": "Si", "count": 1, "Hirshfeld_charge_e": 0.64, "Hirshfeld_spin": 0.02}, {"part": "OH", "count": 2, "distances_Å": {"Si–O": 1.606}, "Hirshfeld_charge_e": -0.07, "Hirshfeld_spin": 0.0}, {"part": "OEt", "count": 1, "distances_Å": {"Si–O": 1.588}, "Hirshfeld_charge_e": 0.01, "Hirshfeld_spin": 0.07}, {"part": "OEt", "count": 1, "distances_Å": {"Si–O": 1.776}, "Hirshfeld_charge_e": 0.48, "Hirshfeld_spin": 0.91}], "angles_degrees": {"O–Si–O": [99, 100, 105, 114, 116, 119]}, "zero_point_energy_eV": 4.573, "atoms_Å": "Si 0.000 0.000 0.000; O -0.532 1.429 -0.502; H -0.513 1.721 -1.421; O -0.964 -1.267 -0.124; H -1.918 -1.225 -0.246; C 2.363 -2.188 1.020; C 2.186 -1.612 -0.369; O 1.523 -0.318 -0.317; H 1.390 -2.393 1.496; H 2.943 -1.504 1.659; H 2.911 -3.140 0.957; H 1.589 -2.277 -1.011; H 3.151 -1.421 -0.857; C 0.696 1.532 3.754; C 0.346 1.558 2.293; O 0.101 0.324 1.743; H -0.091 1.034 4.340; H 1.644 0.995 3.909; H 0.812 2.562 4.121; H -0.581 2.157 2.048; H 1.058 2.106 1.626"}}], "notes_on_the_results": {"doubts": ["OEt keeps 1 imaginary mode, of up to 64i cm⁻¹, which pushing the atoms that way didn't remove."]}, "run_times": ["search over shapes, conformers and spins, with the learned potential OrbMol-v2, 3 runs (13 to 21 atoms): 40 to 95 s each on 4 vCPUs (AMD EPYC).", "ωB97X-D3(BJ) relaxations of a neutral species, with its vibrations, and its single points in four functionals and with spin–orbit coupling, and its ions at that structure, its Hartree–Fock orbitals and its dipole in small fields, in PySCF, 2 runs (19 to 21 atoms): 960 to 967 s each on 8 vCPUs (AMD EPYC).", "CCSD(T) in a quadruple-zeta basis, in PySCF, 9 runs (19 to 21 atoms): 587 to 8,769 s each on 32 vCPUs (AMD EPYC, Intel Xeon).", "search over the ions' shapes, conformers and spins, with the learned potential OrbMol-v2, 4 runs (8 to 21 atoms): 68 to 228 s each on 4 vCPUs (AMD EPYC, Intel Xeon).", "ωB97X-D3(BJ) relaxations of a cation, with its vibrations, and its single points in four functionals and with spin–orbit coupling, in PySCF, 2 runs (19 to 21 atoms): 535 to 2,549 s each on 8 vCPUs (AMD EPYC).", "ωB97X-D3(BJ) relaxations of an anion, in PySCF (21 atoms): 1,429 s on 8 vCPUs (AMD EPYC).", "ωB97X-D3(BJ) relaxations of an anion, with its vibrations, and its single points in four functionals and with spin–orbit coupling, in PySCF (19 atoms): 786 s on 8 vCPUs (AMD EPYC).", "ωB97X-D3(BJ) relaxations of a neutral species, with its vibrations, and its single points in four functionals and with spin–orbit coupling, and its ions at that structure, its Hartree–Fock orbitals and its dipole in small fields, in PySCF, 3 runs (2 to 13 atoms): 21 to 1,006 s each on 4 vCPUs (AMD EPYC, Intel Xeon).", "CCSD(T) in a quadruple-zeta basis, in PySCF, 6 runs (2 to 8 atoms): 8 to 244 s each on 4 vCPUs (AMD EPYC).", "ωB97X-D3(BJ) relaxations of a cation, with its vibrations, and its single points in four functionals and with spin–orbit coupling, in PySCF, 3 runs (2 to 13 atoms): 16 to 379 s each on 4 vCPUs (AMD EPYC).", "ωB97X-D3(BJ) relaxations of an anion, with its vibrations, and its single points in four functionals and with spin–orbit coupling, in PySCF, 3 runs (2 to 13 atoms): 16 to 501 s each on 4 vCPUs (AMD EPYC).", "CCSD(T) in a quadruple-zeta basis, in PySCF, 6 runs (13 atoms): 188 to 1,317 s each on 16 vCPUs (AMD EPYC, Intel Xeon)."]}